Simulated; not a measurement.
{"material": "amorphous SiO₂/largely crystalline HfO₂ with an oxide layer of 75% Mg and 25% Ta", "family": "dipole layers between amorphous silica and largely crystalline hafnia", "design": {"dopant": "Mg", "codopant": "Ta", "share": 25}, "added_cations_1e14_per_cm2": {"Mg": 5.44, "Ta": 1.81}, "method": "Learned potentials made this structure. NEP89 quenched the two films, and PET-MAD relaxed them, and then, with every mass set to 25 u, melted the middle of the stack at 5000 K, held it at 3200 K for 4.5 ps, cooled it to 1400 K in 9 ps and then to 100 K, and relaxed it. r²SCAN at 500 eV (PAW, Γ point, dipole correction) then relaxed it for up to 12 steps, towards 0.12 eV/Å. Atoms tagged 0 stayed where the potentials put them, and those tagged 2 moved as one body. The undoped stacks' and crystalline oxides' values were calculated beforehand in the DFT code, with the same PAW files. A threshold shift is the vacuum step of a blank, which is the same stack with a layer of HfO₂, less this stack's.", "check_against_measurements": "This method missed its check: for six elements, differences between mean shifts were 0.32 V off, where 0.25 was allowed and predicting no change gives 0.44. That supports a large change's direction, and not its size. The other quantities are unchecked.", "limits": "There is no silicon channel, gate metal or fixed charge, and the layer was put at the interface by hand. The potentials have no explicit long-range electrostatics. PET-MAD's energies favour large dipoles more than r²SCAN's do, so it probably exaggerates differences between layers. The slab's free faces can set its gap. The melt's height is fixed by an assumed volume for each oxide, which the added thickness mostly repeats.", "note": "This is one small glass. Its step scatters from glass to glass by 0.6 to 1.2 V, depending on the layer, so only the mean of many is a prediction. A state's shares are as the DFT code divides it among the atoms, and another division would give other shares.", "zero_of_the_shifts": "The blank only adds HfO₂ to HfO₂, which should shift nothing, yet its vacuum step lies 0.26 ± 0.05 V from that of the stack with no layer, for an unknown cause. So the zero of these shifts is unsure by about that much, and those from the blank were mostly more negative than the measured ones.", "threshold_shift_of_all_cells_V": {"mean": -0.267, "standard_error": 0.081, "cells": 128, "mean_from_the_stack_with_no_layer": -0.003}, "r2SCAN": {"vacuum_step_hafnia_less_silica_eV": -1.181, "slab_gap_eV": 4.192, "highest_filled_state_shares": {"O": 0.96, "Si": 0.03, "Hf": 0.0, "Ta": 0.0, "Mg": 0.01}, "lowest_empty_state_shares": {"O": 0.35, "Si": 0.01, "Hf": 0.23, "Ta": 0.4, "Mg": 0.02}, "threshold_shift_V": 0.297, "largest_force_left_eV_per_angstrom": 0.309, "dopants": {"Mg": {"effective_coordination_number": 3.71, "oxygen_bond_angstrom": 1.986, "share_of_its_oxygens_on_Si": 0.42, "share_of_its_oxygens_on_Hf": 0.63}, "Ta": {"effective_coordination_number": 4.26, "oxygen_bond_angstrom": 1.895, "share_of_its_oxygens_on_Si": 0.1, "share_of_its_oxygens_on_Hf": 0.8}}, "Si_O_Si_bridges": 43, "oxygens_on_one_Si": 10, "O_O_bonds": 0}, "structure_from_the_learned_potentials": {"cell_angstrom": [10.5, 10.5, 29.0], "elements": "O Si O O O O Si O O O Si O O Si O O Si Si Si O O Si O O O Si Si O Si O O O Si O O Si Si O O Si O Si O Si O O O O Si Si O O Si O O Si O O Si O O O O O O O Si O O O Si O O O Hf O O O O O Hf O O Hf O O Hf O O O Hf O O O Hf O O O Hf O Hf O O O O O O O O O O O Hf O O Hf Hf Hf O O Hf O O Hf Hf Hf Hf Hf Hf Hf O O O Hf Hf Hf O O O O O O Hf O Ta Mg Mg O Ta Mg O O O O O Mg Mg O O O Mg O O", "tags": "0100100010110011011101001011001101001001100010000001001000010111011011111122122211121122122121122121112221121222221121222221212221111111211112121111111111111111111", "positions_angstrom": [[7.891, 5.193, 6.62], [9.424, 1.719, 10.636], [6.822, 0.282, 8.35], [1.609, 0.13, 8.3], [1.824, 1.83, 10.571], [0.536, 1.276, 6.179], [8.693, 3.921, 7.284], [8.406, 7.182, 8.321], [6.366, 2.64, 17.824], [0.491, 7.145, 8.214], [8.887, 4.576, 10.408], [7.872, 1.722, 10.166], [2.058, 3.404, 5.67], [9.74, 7.282, 9.26], [9.604, 6.088, 10.466], [6.63, 8.643, 10.379], [4.563, 2.6, 8.559], [3.438, 9.291, 10.662], [4.059, 3.931, 13.557], [7.412, 4.657, 11.036], [5.439, 8.671, 8.053], [0.317, 9.528, 11.362], [3.94, 5.146, 5.531], [1.858, 6.798, 5.941], [2.39, 5.721, 10.251], [4.308, 0.776, 6.23], [6.823, 5.114, 12.492], [1.934, 9.804, 11.163], [6.03, 9.64, 9.204], [7.02, 7.79, 6.147], [0.157, 8.772, 12.777], [4.323, 8.458, 11.795], [7.302, 1.797, 8.616], [10.06, 8.61, 10.191], [4.41, 7.724, 5.786], [0.564, 7.515, 6.617], [5.589, 7.593, 11.173], [9.622, 7.086, 5.989], [4.414, 2.258, 5.481], [3.248, 2.202, 11.315], [3.947, 1.108, 12.2], [1.221, 1.483, 9.103], [6.127, 2.892, 8.656], [3.434, 6.524, 6.267], [5.549, 4.168, 12.9], [3.928, 3.719, 7.604], [5.436, 10.142, 5.873], [4.317, 1.161, 7.822], [8.194, 6.815, 6.741], [3.628, 3.622, 6.015], [8.135, 2.38, 7.332], [3.566, 5.331, 14.218], [0.884, 2.815, 6.599], [3.536, 6.479, 7.877], [10.125, 1.451, 9.216], [1.424, 10.497, 6.679], [8.848, 4.271, 8.845], [2.868, 0.084, 5.942], [5.616, 8.594, 6.436], [8.083, 5.013, 13.497], [0.703, 9.109, 6.36], [6.378, 6.697, 12.294], [2.99, 3.574, 12.293], [4.638, 10.212, 9.961], [10.112, 3.799, 6.511], [4.083, 2.754, 10.065], [3.4, 6.652, 9.468], [1.507, 2.741, 8.116], [4.927, 6.551, 10.122], [9.981, 0.479, 11.536], [6.98, 8.654, 14.583], [2.962, 8.217, 9.568], [7.772, 6.156, 17.224], [4.169, 3.533, 19.254], [10.029, 0.71, 21.989], [8.282, 10.094, 21.702], [10.186, 5.926, 19.966], [6.53, 9.772, 23.514], [8.28, 7.371, 21.51], [8.277, 2.121, 21.503], [2.151, 2.094, 15.772], [6.532, 0.995, 19.855], [9.566, 0.618, 14.69], [4.779, 8.625, 23.091], [3.005, 3.694, 16.688], [1.478, 6.162, 17.741], [1.278, 8.626, 23.095], [1.278, 4.848, 21.705], [9.698, 3.301, 11.142], [4.778, 10.095, 21.7], [8.278, 3.372, 23.089], [9.528, 7.722, 18.335], [8.279, 4.846, 21.703], [4.468, 6.012, 17.75], [8.395, 6.164, 19.177], [3.03, 2.079, 23.458], [3.033, 7.331, 23.467], [8.546, 3.137, 15.688], [6.529, 5.96, 21.994], [2.235, 0.08, 15.372], [3.093, 9.531, 17.048], [9.985, 1.204, 19.826], [4.776, 4.847, 21.703], [6.526, 7.332, 23.462], [6.528, 2.08, 23.457], [6.44, 1.438, 15.088], [10.037, 5.87, 15.706], [4.775, 7.372, 21.507], [1.778, 9.009, 18.399], [4.776, 2.121, 21.503], [10.025, 2.078, 23.462], [1.278, 10.096, 21.702], [3.028, 0.71, 21.988], [1.275, 7.374, 21.512], [5.919, 7.582, 15.209], [8.116, 2.058, 19.246], [8.28, 8.624, 23.093], [4.76, 1.732, 19.095], [3.027, 9.772, 23.515], [1.275, 2.123, 21.505], [4.777, 3.372, 23.089], [10.03, 9.771, 23.518], [10.026, 7.329, 23.471], [0.997, 7.36, 19.211], [10.028, 5.962, 21.997], [2.853, 4.698, 18.355], [1.277, 3.374, 23.091], [6.53, 0.709, 21.987], [3.027, 5.962, 21.996], [7.361, 4.18, 16.889], [6.381, 9.66, 13.543], [1.312, 3.602, 19.159], [5.729, 4.509, 15.847], [9.85, 4.381, 14.443], [4.744, 7.239, 19.328], [9.046, 7.654, 16.287], [6.528, 4.52, 23.516], [6.502, 6.351, 19.829], [8.6, 1.105, 17.575], [8.314, 4.076, 18.808], [4.066, 1.036, 17.244], [10.028, 4.519, 23.519], [4.603, 6.281, 15.732], [3.027, 4.52, 23.518], [8.152, 0.964, 15.761], [1.367, 6.831, 15.924], [9.59, 7.092, 12.902], [0.813, 3.063, 14.745], [1.237, 1.799, 19.325], [0.549, 9.83, 14.499], [1.246, 1.476, 17.504], [2.931, 0.964, 19.814], [4.601, 8.857, 18.283], [7.7, 9.43, 15.943], [2.952, 6.37, 19.851], [1.716, 5.088, 11.847], [5.303, 0.753, 13.533], [3.14, 7.749, 15.975], [3.955, 2.598, 14.508], [8.326, 7.753, 14.267], [5.089, 2.529, 16.153], [0.248, 8.412, 15.783], [0.288, 5.514, 13.054]]}, "structure_after_r2SCAN": {"cell_angstrom": [10.5, 10.5, 29.0], "elements": "O Si O O O O Si O O O Si O O Si O O Si Si Si O O Si O O O Si Si O Si O O O Si O O Si Si O O Si O Si O Si O O O O Si Si O O Si O O Si O O Si O O O O O O O Si O O O Si O O O Hf O O O O O Hf O O Hf O O Hf O O O Hf O O O Hf O O O Hf O Hf O O O O O O O O O O O Hf O O Hf Hf Hf O O Hf O O Hf Hf Hf Hf Hf Hf Hf O O O Hf Hf Hf O O O O O O Hf O Ta Mg Mg O Ta Mg O O O O O Mg Mg O O O Mg O O", "tags": "0100100010110011011101001011001101001001100010000001001000010111011011111122122211121122122121122121112221121222221121222221212221111111211112121111111111111111111", "positions_angstrom": [[7.891, 5.193, 6.62], [9.414, 1.756, 10.63], [6.822, 0.282, 8.35], [1.609, 0.13, 8.3], [1.788, 1.838, 10.57], [0.536, 1.276, 6.179], [8.693, 3.921, 7.284], [8.406, 7.182, 8.321], [6.236, 2.874, 17.529], [0.491, 7.145, 8.214], [8.861, 4.602, 10.393], [7.861, 1.718, 10.167], [2.058, 3.404, 5.67], [9.74, 7.282, 9.26], [9.57, 6.119, 10.491], [6.622, 8.647, 10.371], [4.563, 2.6, 8.559], [3.417, 9.332, 10.607], [4.042, 4.056, 13.4], [7.33, 4.695, 10.882], [5.439, 8.671, 8.053], [0.294, 9.558, 11.299], [3.94, 5.146, 5.531], [1.858, 6.798, 5.941], [2.348, 5.948, 10.399], [4.308, 0.776, 6.23], [6.79, 5.134, 12.349], [1.914, 9.82, 11.111], [6.03, 9.64, 9.204], [7.02, 7.79, 6.147], [0.117, 8.809, 12.702], [4.258, 8.469, 11.753], [7.302, 1.797, 8.616], [10.034, 8.649, 10.131], [4.41, 7.724, 5.786], [0.564, 7.515, 6.617], [5.553, 7.623, 11.145], [9.622, 7.086, 5.989], [4.414, 2.258, 5.481], [3.186, 2.273, 11.293], [3.866, 1.182, 12.205], [1.221, 1.483, 9.103], [6.127, 2.892, 8.656], [3.434, 6.524, 6.267], [5.568, 4.147, 12.807], [3.928, 3.719, 7.604], [5.436, 10.142, 5.873], [4.317, 1.161, 7.822], [8.194, 6.815, 6.741], [3.628, 3.622, 6.015], [8.135, 2.38, 7.332], [3.517, 5.56, 13.778], [0.884, 2.815, 6.599], [3.536, 6.479, 7.877], [10.119, 1.49, 9.209], [1.424, 10.497, 6.679], [8.848, 4.271, 8.845], [2.868, 0.084, 5.942], [5.616, 8.594, 6.436], [8.127, 5.046, 13.262], [0.703, 9.109, 6.36], [6.307, 6.698, 12.254], [2.971, 3.672, 12.181], [4.659, 10.249, 9.978], [10.112, 3.799, 6.511], [4.066, 2.75, 10.049], [3.367, 6.724, 9.459], [1.507, 2.741, 8.116], [4.901, 6.594, 10.083], [9.976, 0.506, 11.508], [6.884, 8.698, 14.369], [2.993, 8.314, 9.448], [7.436, 6.43, 17.063], [3.91, 3.848, 18.812], [9.697, 1.1, 21.767], [7.95, 10.483, 21.48], [9.874, 6.257, 19.76], [6.198, 10.161, 23.292], [7.948, 7.76, 21.288], [7.945, 2.51, 21.281], [2.032, 2.362, 15.618], [6.202, 1.329, 19.634], [9.412, 0.677, 14.571], [4.447, 9.014, 22.869], [2.389, 4.385, 16.257], [1.145, 6.536, 17.534], [0.946, 9.016, 22.873], [0.946, 5.237, 21.483], [9.623, 3.33, 11.171], [4.446, 10.484, 21.478], [7.946, 3.761, 22.867], [9.207, 8.019, 18.157], [7.948, 5.235, 21.481], [4.208, 6.33, 17.52], [8.069, 6.426, 18.995], [2.698, 2.468, 23.236], [2.702, 7.72, 23.245], [8.351, 3.19, 15.489], [6.197, 6.349, 21.772], [1.995, 0.3, 15.243], [2.789, 9.63, 16.749], [9.696, 1.578, 19.609], [4.445, 5.236, 21.481], [6.194, 7.721, 23.24], [6.196, 2.469, 23.234], [6.291, 1.419, 14.811], [9.641, 5.782, 15.73], [4.443, 7.761, 21.285], [1.466, 9.316, 18.118], [4.445, 2.51, 21.281], [9.693, 2.467, 23.24], [0.946, 10.485, 21.48], [2.696, 1.1, 21.766], [0.944, 7.763, 21.29], [5.682, 7.779, 14.989], [7.814, 2.311, 18.998], [7.948, 9.013, 22.871], [4.438, 2.04, 18.834], [2.696, 10.162, 23.293], [0.943, 2.512, 21.283], [4.445, 3.761, 22.866], [9.698, 10.16, 23.296], [9.694, 7.718, 23.249], [0.659, 7.7, 18.989], [9.696, 6.351, 21.774], [2.531, 5.085, 18.071], [0.945, 3.763, 22.869], [6.199, 1.098, 21.765], [2.696, 6.351, 21.773], [7.244, 4.442, 16.626], [6.451, 9.625, 13.182], [1.067, 4.009, 18.992], [5.56, 4.717, 15.63], [9.766, 4.41, 14.323], [4.443, 7.56, 19.099], [8.864, 7.769, 16.144], [6.196, 4.909, 23.294], [6.179, 6.672, 19.629], [8.319, 1.162, 17.435], [8.057, 4.34, 18.58], [3.793, 1.442, 16.979], [9.696, 4.908, 23.297], [4.384, 6.462, 15.496], [2.695, 4.909, 23.296], [8.005, 1.099, 15.597], [1.115, 6.714, 15.562], [9.57, 7.163, 12.872], [0.653, 3.016, 14.428], [0.946, 2.209, 19.125], [0.403, 9.932, 14.371], [0.982, 1.92, 17.302], [2.624, 1.338, 19.59], [4.312, 9.172, 18.04], [7.551, 9.504, 15.713], [2.648, 6.715, 19.615], [2.027, 5.519, 12.194], [5.396, 0.677, 13.194], [2.865, 7.861, 15.693], [3.796, 2.886, 14.486], [8.166, 7.709, 14.128], [5.098, 2.578, 15.889], [0.08, 8.377, 15.508], [0.457, 5.803, 13.352]]}, "run_times": ["melt and quench of 2 cells with the learned potential PET-MAD, 64 runs (163 atoms): 2,509 to 5,820 s each on 4 vCPUs (AMD EPYC, Intel Xeon).", "r²SCAN relaxation, 128 runs (163 atoms): 96 to 949 s each on 16 vCPUs (AMD EPYC, Intel Xeon).", "HSE06 single point, 4 runs (163 atoms): 372 to 1,101 s each on 16 vCPUs (AMD EPYC, Intel Xeon)."]}